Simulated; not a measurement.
{"material": "amorphous Ge₂₃Sn₁₄Si₆Te₅₇", "family": "selector and phase-change alloys", "design": {"base": "Te", "second": "Si", "second_percent": 6, "third": "Sn", "third_percent": 14, "fourth": "Ge", "fourth_percent": 23}, "nominal_atomic_percent": {"Ge": 23.0, "Si": 6.0, "Sn": 14.0, "Te": 57.0}, "method": "One cell of this glass, which learned potentials quenched from the melt and DFT then relaxed. One cell's values scatter about the glass's. The melts were cooled under a load, which was chosen to bring six trial glasses near their measured densities. So fast a quench leaves more disorder than a real glass has, and the composition may really crystallise or unmix. The cells were relaxed in r²SCAN+rVV10 at one k-point, without spin, first by VASP and then more tightly by our DFT code, which moved this cell's atoms by up to 0.18 Å. The density, the neighbours, the spectrum and HSE06's levels are our DFT code's, of the cells as it left them. The moduli, the formation energy and any dielectric constant are VASP's, of the cells as VASP had left them. A cell counts as relaxed if no force is over 0.15 eV/Å. A learned potential proposes how the ions follow a strain or a field, and directions in which it slides are pinned. That can leave one cell's modulus a fifth too high. The moduli are Voigt's averages, an upper bound. Neighbours are counted within 0.4 Å of the sum of their covalent radii but not across four-membered rings, and their means are over the atoms. The mean bond length averages each kind of bond's median. The formation energy is from the elements' crystals and molecules, whose runs had their own cutoff and k-meshes, with no correction. The electrons' responses are plain r²SCAN's. The spectrum is our DFT code's, of independent electrons on a 2×2×2 mesh, with the empty bands raised by HSE06's shift. Tauc's line is fitted where α is 100,000 to 400,000 per cm. The index is at 1550 nm, from that spectrum alone. The index leaves out the defects' absorption, below the Tauc gap or under 0.25 eV in r²SCAN. A nearly gapless cell's index can be a fifth from the others'. In plain r²SCAN this cell's gap is 0.26 eV at Γ, but 0.05 eV on the spectrum's mesh, so a gap at Γ overstates its band gap.", "check_against_measurements": {"summary": "Against measurements on chalcogenide films and glasses, this method's mean error, and its root-mean-square error in a change, were: density 3% low and 4% (32 cases, and 1 with no value); Young's modulus 14% low and 20% (32 cases); index 7% high and 11% (18 cases); dielectric constant κ 4% high and 24% (8 cases, and 2 with no value); Tauc gap 22% low and 29% (27 cases). Over amorphous materials of all sorts, they were 1% high and 2% for 50 bond lengths, and 1% high and 13% for 53 coordination numbers. Between like materials the Tauc gap did no better than predicting no change. There were too few cases to judge dielectric constant κ. No formation energy or thermal conductivity was compared. The check didn't have our DFT code's relaxation, spectra and levels, so the errors with those are untested.", "properties": {"density": {"bar": "met", "least_change_taken_as_resolved": "10%"}, "Young's modulus": {"bar": "missed, with an error in a change of 20%, against a bar of 13% and 44% for predicting no change", "least_change_taken_as_resolved": "22%"}, "refractive index": {"bar": "missed, with an error in a change of 11%, against a bar of 3.5% and 22% for predicting no change", "least_change_taken_as_resolved": "13%"}, "mean bond length": {"bar": "missed, with an error in a change of 2.7% among films, against a bar of 2% and 22% for predicting no change", "least_change_taken_as_resolved": "4%"}, "mean coordination number": {"bar": "missed, with an error in a change of 13% (15% among films), against a bar of 10% and 69% for predicting no change", "least_change_taken_as_resolved": "17%"}}, "failed": {"Tauc gap, between like materials": "an error in a change of 29%, against a bar of 9% and 24% for predicting no change"}}, "atoms_in_the_cell": {"Ge": 23, "Si": 6, "Sn": 14, "Te": 57}, "density_g_per_cm3": 5.521, "youngs_modulus_gpa": null, "mean_coordination": 2.94, "mean_bond_length_angstrom": 2.781, "formation_energy_ev_per_atom": -0.019, "refractive_index": 4.422, "bulk_modulus_gpa": null, "shear_modulus_gpa": null, "hse06_gap_between_levels_at_gamma_ev": 0.404, "failures": ["It gave no response to a field. As VASP had left it, its gap in r²SCAN is under 0.25 eV, which is too narrow for a finite field."], "structure_from_the_learned_potential": {"cubic_cell_side_angstrom": 14.727, "positions_angstrom": {"Ge": [[4.653, 14.039, 5.744], [2.12, 8.446, 8.549], [5.425, 12.881, 11.147], [8.412, 2.005, 9.096], [7.518, 12.618, 3.478], [9.536, 13.292, 9.822], [12.233, 5.421, 2.97], [10.601, 9.658, 10.783], [11.919, 7.086, 13.359], [4.153, 6.67, 1.262], [0.104, 8.675, 13.564], [0.639, 1.489, 9.503], [0.748, 3.219, 13.029], [0.488, 5.388, 9.71], [3.959, 2.396, 3.166], [13.043, 0.964, 5.523], [14.006, 14.53, 12.716], [5.767, 9.389, 3.393], [14.688, 12.423, 14.087], [8.742, 10.945, 1.856], [3.105, 12.609, 4.329], [4.513, 6.327, 10.527], [12.308, 12.281, 6.449]], "Si": [[5.629, 3.52, 14.706], [13.073, 1.52, 1.371], [9.802, 10.266, 5.298], [10.022, 3.865, 6.045], [1.886, 2.104, 5.902], [10.425, 14.153, 0.931]], "Sn": [[1.328, 5.828, 4.124], [8.769, 7.086, 3.388], [6.392, 9.721, 9.128], [8.903, 3.058, 1.787], [1.41, 12.504, 7.667], [8.881, 14.448, 7.31], [3.524, 10.195, 12.427], [3.242, 2.373, 12.164], [11.979, 5.937, 9.484], [8.374, 6.423, 11.722], [1.16, 10.244, 2.263], [7.227, 5.761, 8.048], [7.173, 0.386, 13.136], [0.412, 9.531, 5.645]], "Te": [[6.12, 4.456, 2.258], [5.83, 8.388, 11.797], [5.554, 0.684, 10.592], [10.044, 11.963, 14.46], [8.124, 14.679, 1.816], [0.7, 6.56, 7.21], [12.44, 14.377, 7.94], [11.641, 12.13, 10.924], [10.112, 12.768, 4.982], [7.216, 8.796, 1.211], [7.494, 9.311, 5.588], [0.745, 10.915, 12.07], [1.696, 14.473, 11.49], [3.47, 3.99, 5.432], [9.708, 8.711, 13.21], [7.892, 3.263, 13.675], [2.622, 8.779, 0.169], [3.161, 10.583, 6.153], [3.781, 7.599, 3.877], [1.979, 7.323, 11.068], [0.118, 5.308, 14.486], [10.67, 9.454, 3.055], [1.607, 0.848, 3.764], [13.818, 7.402, 2.657], [4.514, 1.274, 0.064], [9.694, 0.858, 11.156], [2.501, 3.59, 9.492], [12.922, 8.335, 11.095], [7.545, 4.231, 5.76], [1.815, 12.801, 1.154], [3.198, 0.653, 7.533], [13.639, 2.761, 11.239], [14.487, 12.401, 5.045], [5.979, 1.007, 4.349], [10.463, 1.831, 4.69], [11.518, 9.864, 7.141], [2.222, 4.668, 1.482], [10.704, 3.267, 8.384], [10.362, 5.648, 1.186], [10.903, 4.919, 11.992], [4.275, 5.018, 13.217], [14.4, 2.968, 6.849], [4.69, 12.491, 13.597], [0.472, 1.194, 0.045], [4.862, 7.251, 7.824], [14.663, 10.104, 8.529], [11.304, 5.972, 5.401], [5.048, 11.808, 2.551], [9.21, 7.545, 9.022], [13.441, 10.391, 0.573], [6.855, 3.949, 10.143], [3.897, 11.359, 9.646], [12.49, 14.025, 2.427], [13.723, 3.24, 3.146], [6.43, 12.888, 7.284], [7.814, 11.772, 11.172], [11.123, 1.645, 14.487]]}}, "structure_relaxed_by_dft": {"cubic_cell_side_angstrom": 14.798, "positions_angstrom": {"Ge": [[4.75, 14.172, 5.695], [2.038, 8.265, 8.304], [5.511, 13.05, 11.209], [8.365, 1.963, 9.32], [7.717, 12.59, 3.444], [9.549, 13.283, 9.858], [12.253, 5.328, 3.101], [10.786, 9.625, 10.775], [12.074, 7.046, 13.291], [4.011, 6.544, 1.325], [0.218, 8.852, 13.169], [0.708, 1.423, 9.713], [0.664, 3.373, 13.281], [0.522, 5.198, 9.676], [3.792, 2.56, 3.215], [13.081, 0.789, 5.619], [14.06, 14.651, 12.909], [5.859, 9.43, 3.242], [14.785, 12.441, 14.174], [8.897, 11.046, 1.709], [3.251, 12.796, 4.236], [4.569, 6.381, 10.475], [12.364, 12.285, 6.512]], "Si": [[5.683, 3.63, 0.127], [13.138, 1.491, 1.519], [9.919, 10.255, 5.219], [10.02, 3.745, 6.16], [1.815, 2.029, 5.991], [10.482, 14.268, 0.96]], "Sn": [[1.421, 6.065, 4.344], [8.823, 7.198, 3.15], [6.387, 9.802, 9.088], [8.932, 3.195, 1.92], [1.374, 12.67, 7.728], [8.939, 14.588, 7.376], [3.574, 10.379, 12.365], [3.209, 2.523, 12.527], [11.731, 5.933, 9.355], [8.376, 6.575, 11.828], [1.114, 9.957, 1.989], [7.284, 5.7, 8.124], [7.289, 0.389, 13.275], [0.505, 9.644, 5.543]], "Te": [[6.124, 4.675, 2.369], [5.844, 8.468, 11.725], [5.617, 0.809, 10.763], [10.152, 12.169, 14.403], [8.231, 14.796, 1.938], [0.31, 6.49, 7.112], [12.472, 14.388, 8.044], [11.737, 12.124, 10.83], [10.18, 12.784, 5.074], [7.351, 8.936, 1.06], [7.572, 9.368, 5.455], [0.829, 11.203, 11.956], [1.791, 14.737, 11.834], [3.285, 4.033, 5.593], [9.912, 8.773, 13.235], [7.94, 3.275, 13.865], [2.82, 8.768, 14.733], [3.168, 10.869, 6.117], [3.607, 7.814, 3.85], [1.998, 7.266, 10.872], [14.739, 5.485, 14.694], [10.814, 9.495, 2.938], [1.581, 0.849, 3.781], [13.866, 7.366, 3.026], [4.542, 1.385, 0.252], [9.713, 0.745, 11.329], [2.625, 3.464, 9.693], [13.119, 8.311, 11.065], [7.516, 3.921, 5.98], [1.754, 12.687, 1.269], [3.313, 0.639, 7.528], [13.761, 2.882, 11.346], [14.589, 12.474, 5.127], [5.887, 1.138, 4.19], [10.558, 1.755, 4.76], [11.668, 9.778, 7.016], [2.014, 4.64, 1.681], [10.731, 3.207, 8.527], [10.542, 5.646, 1.122], [10.891, 4.962, 11.976], [4.357, 5.166, 13.424], [14.398, 2.758, 6.987], [4.735, 12.617, 13.643], [0.449, 1.216, 0.146], [4.9, 7.171, 7.815], [0.042, 10.079, 8.487], [11.138, 5.925, 5.473], [5.257, 11.938, 2.525], [9.181, 7.646, 9.071], [13.493, 10.244, 0.237], [6.965, 4.045, 10.394], [4.003, 11.615, 9.625], [12.563, 13.985, 2.389], [13.798, 3.163, 3.307], [6.472, 13.059, 7.316], [7.821, 11.765, 11.214], [11.191, 1.754, 14.724]]}}, "structure_as_vasp_had_left_it": {"cubic_cell_side_angstrom": 14.81, "positions_angstrom": {"Ge": [[4.723, 14.143, 5.733], [2.011, 8.3, 8.372], [5.472, 13.067, 11.217], [8.404, 2.0, 9.291], [7.71, 12.644, 3.411], [9.516, 13.315, 9.837], [12.294, 5.344, 3.083], [10.755, 9.645, 10.765], [12.067, 7.074, 13.294], [4.104, 6.572, 1.285], [0.192, 8.807, 13.228], [0.686, 1.421, 9.727], [0.73, 3.34, 13.31], [0.516, 5.164, 9.68], [3.866, 2.51, 3.226], [13.11, 0.807, 5.612], [14.07, 14.649, 12.942], [5.94, 9.44, 3.205], [14.778, 12.439, 14.205], [8.928, 11.067, 1.704], [3.217, 12.776, 4.257], [4.543, 6.371, 10.5], [12.343, 12.314, 6.508]], "Si": [[5.711, 3.593, 0.116], [13.169, 1.495, 1.519], [9.9, 10.275, 5.221], [10.029, 3.77, 6.145], [1.852, 2.044, 6.001], [10.502, 14.294, 0.933]], "Sn": [[1.498, 6.185, 4.384], [8.87, 7.181, 3.158], [6.342, 9.811, 9.104], [8.967, 3.194, 1.92], [1.34, 12.686, 7.712], [8.863, 14.601, 7.353], [3.559, 10.387, 12.406], [3.26, 2.447, 12.516], [11.711, 6.015, 9.345], [8.352, 6.572, 11.821], [1.105, 9.959, 2.028], [7.254, 5.731, 8.11], [7.323, 0.368, 13.263], [0.43, 9.606, 5.585]], "Te": [[6.161, 4.622, 2.368], [5.818, 8.469, 11.749], [5.615, 0.817, 10.763], [10.191, 12.18, 14.399], [8.234, 0.017, 1.88], [0.316, 6.518, 7.131], [12.481, 14.411, 8.041], [11.704, 12.148, 10.808], [10.147, 12.808, 5.073], [7.408, 8.933, 1.026], [7.563, 9.353, 5.463], [0.803, 11.164, 12.001], [1.776, 14.709, 11.823], [3.326, 4.045, 5.575], [9.888, 8.787, 13.228], [7.971, 3.258, 13.864], [2.781, 8.757, 14.75], [3.119, 10.826, 6.131], [3.776, 7.877, 3.816], [1.954, 7.232, 10.921], [0.024, 5.454, 14.731], [10.837, 9.514, 2.96], [1.611, 0.826, 3.811], [13.902, 7.388, 3.028], [4.579, 1.342, 0.248], [9.73, 0.761, 11.309], [2.639, 3.44, 9.71], [13.098, 8.343, 11.054], [7.523, 3.948, 5.965], [1.747, 12.684, 1.283], [3.33, 0.656, 7.564], [13.797, 2.936, 11.388], [14.561, 12.45, 5.109], [5.942, 1.075, 4.265], [10.573, 1.772, 4.752], [11.641, 9.81, 7.037], [2.072, 4.703, 1.731], [10.755, 3.249, 8.513], [10.569, 5.659, 1.109], [10.887, 4.985, 11.956], [4.379, 5.11, 13.416], [14.44, 2.774, 6.99], [4.707, 12.648, 13.663], [0.483, 1.186, 0.169], [4.851, 7.191, 7.836], [14.809, 10.116, 8.515], [11.145, 5.953, 5.451], [5.237, 11.922, 2.536], [9.136, 7.693, 9.07], [13.495, 10.247, 0.289], [6.963, 4.056, 10.377], [3.954, 11.62, 9.647], [12.556, 14.013, 2.404], [13.834, 3.171, 3.302], [6.44, 13.017, 7.359], [7.796, 11.801, 11.222], [11.238, 1.763, 14.712]]}}, "notes_on_the_results": {"why_null": "Values of youngs_modulus_gpa, bulk_modulus_gpa and shear_modulus_gpa that aren't known to be sound are left out."}, "run_times": ["melt and quench on a learned NEP in LAMMPS, and an anneal on PET-MAD-S 1.6, 6 runs (100 atoms): 1,119 to 1,356 s each on 4 vCPUs (AMD EPYC).", "r²SCAN+rVV10 relaxation in our DFT code, 5 runs (100 atoms): 92 to 206 s each on 8 vCPUs (AMD EPYC).", "r²SCAN optical spectrum and HSE06 levels in our DFT code, 5 runs (100 atoms): 118 to 221 s each on 16 vCPUs (AMD EPYC)."]}